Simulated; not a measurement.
{"material": "amorphous SiO₂/largely crystalline HfO₂ with an oxide layer of 50% Dy and 50% Sn", "family": "dipole layers between amorphous silica and largely crystalline hafnia", "design": {"dopant": "Sn", "codopant": "Dy", "share": 50}, "added_cations_1e14_per_cm2": {"Dy": 3.63, "Sn": 3.63}, "method": "Learned potentials made this structure. NEP89 quenched the two films, and PET-MAD relaxed them, and then, with every mass set to 25 u, melted the middle of the stack at 5000 K, held it at 3200 K for 4.5 ps, cooled it to 1400 K in 9 ps and then to 100 K, and relaxed it. r²SCAN in our DFT code at 500 eV (PAW, Γ point, dipole correction) then relaxed it for up to 12 steps, towards 0.12 eV/Å. Atoms tagged 0 stayed where the potentials put them, and those tagged 2 moved as one body. The undoped stacks' and crystalline oxides' values were calculated beforehand in our DFT code, with the same PAW files. A threshold shift is the vacuum step of a blank, which is the same stack with a layer of HfO₂, less this stack's. The learned potential is poor for open 4f shells, so it melted Y in place of Dy, and only the DFT relaxation tells the two apart. There Dy is trivalent, with its 4f electrons held in the core, so their levels are left out of the gap.", "check_against_measurements": "This method missed its check: for six elements, differences between mean shifts were 0.32 V off, where 0.25 was allowed and predicting no change gives 0.44. That supports a large change's direction, and not its size. The other quantities are unchecked. Measured with Dy alone, in other stacks: about −0.25 V from a 1 nm cap, of which an unknown share reached the interface (Van Elshocht et al., Journal of Vacuum Science and Technology B 27, 209, 2009). No measured shift was compared for Sn.", "limits": "There is no silicon channel, gate metal or fixed charge, and the layer was put at the interface by hand. The potentials have no explicit long-range electrostatics. PET-MAD's energies favour large dipoles more than r²SCAN's do, so it probably exaggerates differences between layers. The slab's free faces can set its gap. The melt's height is fixed by an assumed volume for each oxide, which the added thickness mostly repeats.", "note": "This is one small glass. Its step scatters from glass to glass by 0.6 to 1.2 V, depending on the layer, so only the mean of many is a prediction. A state's shares are as our DFT code divides it among the atoms, and another division would give other shares.", "caution": "Some of these results are doubtful; see the notes after them.", "zero_of_the_shifts": "The blank only adds HfO₂ to HfO₂, which should shift nothing, yet its vacuum step lies 0.26 ± 0.05 V from that of the stack with no layer, for an unknown cause. So the zero of these shifts is unsure by about that much, and those from the blank were mostly more negative than the measured ones. This layer's mean shift is negative from the blank and positive from the stack with no layer, so the calculation doesn't show which way it moves a threshold.", "threshold_shift_of_all_cells_V": {"mean": -0.231, "standard_error": 0.069, "cells": 121, "mean_from_the_stack_with_no_layer": 0.03}, "r2SCAN": {"vacuum_step_hafnia_less_silica_eV": -1.137, "slab_gap_eV": 3.628, "highest_filled_state_shares": {"O": 0.96, "Si": 0.02, "Hf": 0.0, "Sn": 0.0, "Dy": 0.01}, "lowest_empty_state_shares": {"O": 0.58, "Si": 0.02, "Hf": 0.15, "Sn": 0.22, "Dy": 0.03}, "threshold_shift_V": 0.13, "largest_force_left_eV_per_angstrom": 0.118, "dopants": {"Dy": {"effective_coordination_number": 4.73, "oxygen_bond_angstrom": 2.236, "share_of_its_oxygens_on_Si": 0.47, "share_of_its_oxygens_on_Hf": 0.63}, "Sn": {"effective_coordination_number": 5.47, "oxygen_bond_angstrom": 2.047, "share_of_its_oxygens_on_Si": 0.2, "share_of_its_oxygens_on_Hf": 0.7}}, "Si_O_Si_bridges": 42, "oxygens_on_one_Si": 12, "O_O_bonds": 0}, "structure_from_the_learned_potentials": {"cell_angstrom": [10.5, 10.5, 29.0], "elements": "O Si O Si O O O O O O Si O Si O O O O Si O Si O O O Si O O Si O O O O Si Si Si O O Si O Si O O O O O O O Si Si Si O Si O Si Si O Si O O O O Si O Si Si O O O O O O Si O O Hf O O Hf Hf Hf Hf O Hf O O Hf O Hf Hf Hf Hf O Hf O O O Hf O O Hf Hf O O O O O O O O O O O Hf Hf O O O O O Hf O Hf Hf O Hf Hf O O O Hf O O O O O O O Hf O O O O O O O Sn O Dy Sn Dy Sn O O O O O O O O Dy Dy O O O O Sn O", "tags": "0111001110100100101001000110011000001110001100011101000001111011111110112112122221121222211112211221122221221212112122212112111222211211111212111111111111111111111111", "positions_angstrom": [[3.092, 1.121, 7.48], [2.241, 10.158, 11.112], [3.627, 6.926, 12.767], [7.467, 8.693, 11.008], [2.183, 6.984, 5.689], [3.866, 6.94, 7.73], [1.51, 2.294, 9.411], [8.941, 8.655, 11.621], [3.183, 5.931, 10.236], [9.058, 6.115, 8.398], [3.642, 8.547, 13.079], [5.565, 9.463, 7.322], [1.804, 0.98, 8.446], [0.092, 7.094, 10.406], [3.583, 2.873, 5.666], [0.832, 9.074, 6.328], [9.436, 2.587, 10.039], [8.568, 6.41, 6.888], [2.135, 10.278, 9.48], [7.041, 9.083, 7.884], [3.903, 4.361, 7.963], [1.916, 4.656, 16.923], [1.005, 6.893, 8.001], [4.42, 4.039, 6.449], [9.868, 6.897, 5.999], [6.936, 7.14, 11.151], [6.976, 1.288, 11.776], [9.535, 0.22, 5.32], [8.294, 2.97, 7.949], [0.45, 2.999, 11.912], [4.989, 9.059, 13.784], [8.001, 0.454, 5.852], [0.483, 0.132, 6.054], [3.167, 1.306, 5.875], [6.786, 10.088, 5.114], [8.024, 4.979, 6.265], [3.772, 5.641, 11.771], [5.341, 5.176, 11.685], [8.643, 7.659, 16.776], [7.524, 7.674, 7.13], [7.779, 2.079, 5.674], [0.487, 0.898, 7.501], [7.21, 9.04, 9.464], [7.666, 6.703, 17.783], [7.997, 10.326, 7.382], [5.934, 3.531, 6.656], [3.774, 6.914, 6.085], [7.977, 3.034, 9.581], [0.421, 3.146, 10.255], [3.44, 9.15, 11.58], [7.532, 3.424, 6.598], [2.916, 4.412, 12.317], [3.947, 5.738, 8.836], [5.308, 9.598, 5.725], [4.627, 8.132, 5.374], [0.841, 7.464, 6.477], [4.285, 0.281, 5.308], [6.963, 1.905, 10.244], [6.946, 10.063, 11.834], [10.255, 1.779, 14.264], [9.658, 2.666, 13.051], [4.343, 5.45, 5.621], [0.044, 6.153, 9.111], [6.419, 5.681, 10.562], [7.508, 4.495, 10.216], [0.86, 9.42, 11.559], [0.49, 4.682, 9.659], [5.558, 5.891, 9.22], [8.383, 1.8, 12.455], [1.712, 0.873, 5.243], [10.451, 8.103, 11.647], [5.746, 1.616, 12.752], [3.805, 3.041, 21.879], [3.229, 6.279, 16.382], [2.501, 1.039, 11.85], [9.006, 8.287, 23.833], [1.184, 8.358, 18.6], [10.302, 3.036, 23.462], [2.391, 8.289, 22.361], [5.054, 3.037, 23.463], [6.526, 10.037, 22.071], [3.219, 9.956, 16.066], [5.207, 1.151, 19.576], [9.055, 6.536, 21.876], [5.857, 8.37, 17.507], [9.005, 1.289, 23.833], [10.302, 6.536, 23.461], [10.304, 10.036, 23.462], [7.639, 1.286, 22.358], [1.123, 4.781, 18.713], [2.509, 6.667, 18.28], [4.098, 2.823, 19.699], [2.853, 10.104, 18.182], [9.054, 10.035, 21.876], [3.756, 8.289, 23.837], [6.664, 1.197, 17.59], [9.489, 8.451, 17.977], [3.756, 4.793, 23.837], [2.39, 4.79, 22.362], [3.966, 6.488, 19.702], [7.84, 4.818, 20.269], [0.947, 4.787, 23.884], [3.756, 1.29, 23.836], [9.006, 4.788, 23.834], [1.277, 6.538, 22.073], [5.058, 2.638, 17.427], [9.056, 3.037, 21.875], [6.199, 8.286, 23.881], [7.062, 9.868, 18.407], [6.528, 3.036, 22.073], [2.634, 1.232, 20.268], [5.054, 10.036, 23.463], [8.775, 10.023, 19.524], [8.044, 8.247, 20.262], [6.198, 1.286, 23.884], [9.7, 9.561, 14.967], [1.277, 3.037, 22.074], [1.277, 10.039, 22.073], [7.64, 4.786, 22.358], [8.037, 1.29, 20.233], [2.389, 1.288, 22.362], [8.846, 6.478, 19.623], [1.522, 8.637, 16.614], [7.639, 8.287, 22.358], [4.017, 10.031, 19.85], [2.588, 8.329, 20.227], [9.168, 0.963, 17.897], [3.805, 10.038, 21.878], [5.053, 6.536, 23.462], [6.526, 6.536, 22.071], [3.806, 6.54, 21.877], [7.477, 3.017, 18.12], [5.01, 6.496, 17.884], [0.948, 8.287, 23.886], [7.365, 8.423, 16.025], [2.527, 4.826, 20.214], [8.829, 3.112, 19.585], [5.002, 4.616, 19.554], [1.878, 6.475, 14.944], [0.948, 1.286, 23.886], [9.614, 4.799, 18.531], [6.198, 4.786, 23.884], [4.463, 4.74, 15.987], [0.374, 10.062, 19.435], [0.598, 8.084, 14.862], [2.314, 3.396, 14.577], [6.107, 4.638, 17.604], [9.742, 0.815, 15.916], [3.577, 2.291, 13.091], [1.286, 1.196, 18.64], [5.286, 10.252, 16.677], [9.677, 6.93, 15.808], [3.652, 1.262, 15.221], [1.175, 0.978, 16.638], [7.605, 1.05, 15.773], [9.492, 4.171, 13.554], [2.674, 2.705, 18.24], [4.168, 8.122, 16.26], [6.74, 10.007, 14.455], [1.054, 4.886, 13.609], [0.34, 2.829, 19.35], [0.333, 6.718, 19.469], [5.064, 8.363, 19.479], [2.463, 9.069, 14.17], [3.255, 3.025, 16.279], [0.267, 7.271, 13.008]]}, "structure_after_r2SCAN": {"cell_angstrom": [10.5, 10.5, 29.0], "elements": "O Si O Si O O O O O O Si O Si O O O O Si O Si O O O Si O O Si O O O O Si Si Si O O Si O Si O O O O O O O Si Si Si O Si O Si Si O Si O O O O Si O Si Si O O O O O O Si O O Hf O O Hf Hf Hf Hf O Hf O O Hf O Hf Hf Hf Hf O Hf O O O Hf O O Hf Hf O O O O O O O O O O O Hf Hf O O O O O Hf O Hf Hf O Hf Hf O O O Hf O O O O O O O Hf O O O O O O O Sn O Dy Sn Dy Sn O O O O O O O O Dy Dy O O O O Sn O", "tags": "0111001110100100101001000110011000001110001100011101000001111011111110112112122221121222211112211221122221221212112122212112111222211211111212111111111111111111111111", "positions_angstrom": [[3.092, 1.121, 7.48], [2.213, 10.015, 11.003], [3.922, 6.828, 12.609], [7.5, 8.549, 10.991], [2.183, 6.984, 5.689], [3.866, 6.94, 7.73], [1.562, 2.291, 9.414], [8.906, 8.482, 11.784], [3.166, 5.848, 10.224], [9.058, 6.115, 8.398], [3.793, 8.423, 12.842], [5.565, 9.463, 7.322], [1.804, 0.98, 8.446], [-0.017, 7.105, 10.322], [3.583, 2.873, 5.666], [0.832, 9.074, 6.328], [9.492, 2.528, 9.988], [8.568, 6.41, 6.888], [2.056, 10.193, 9.388], [7.041, 9.083, 7.884], [3.903, 4.361, 7.963], [2.104, 4.261, 16.463], [1.005, 6.893, 8.001], [4.42, 4.039, 6.449], [9.868, 6.897, 5.999], [6.927, 7.013, 11.145], [7.02, 1.153, 11.656], [9.535, 0.22, 5.32], [8.294, 2.97, 7.949], [0.431, 2.989, 11.891], [5.046, 9.023, 13.663], [8.001, 0.454, 5.852], [0.483, 0.132, 6.054], [3.167, 1.306, 5.875], [6.786, 10.088, 5.114], [8.024, 4.979, 6.265], [3.795, 5.488, 11.721], [5.335, 4.931, 11.574], [9.035, 7.078, 16.423], [7.524, 7.674, 7.13], [7.779, 2.079, 5.674], [0.487, 0.898, 7.501], [7.294, 8.936, 9.451], [8.061, 6.117, 17.414], [7.997, 10.326, 7.382], [5.934, 3.531, 6.656], [3.774, 6.914, 6.085], [8.018, 2.949, 9.556], [0.447, 3.137, 10.234], [3.46, 9.012, 11.37], [7.532, 3.424, 6.598], [2.904, 4.324, 12.332], [3.947, 5.738, 8.836], [5.308, 9.598, 5.725], [4.627, 8.132, 5.374], [0.841, 7.464, 6.477], [4.285, 0.281, 5.308], [7.051, 1.748, 10.118], [6.96, 9.931, 11.775], [10.457, 1.228, 13.898], [9.731, 2.36, 13.001], [4.343, 5.45, 5.621], [0.04, 6.128, 9.079], [6.418, 5.557, 10.524], [7.529, 4.397, 10.192], [0.846, 9.302, 11.522], [0.499, 4.664, 9.627], [5.563, 5.873, 9.201], [8.431, 1.615, 12.334], [1.712, 0.873, 5.243], [10.451, 7.978, 11.646], [5.773, 1.607, 12.503], [4.253, 2.481, 21.485], [3.606, 5.812, 16.026], [2.496, 0.896, 11.711], [9.454, 7.727, 23.439], [1.567, 7.775, 18.29], [10.751, 2.476, 23.068], [2.839, 7.728, 21.967], [5.503, 2.476, 23.069], [6.974, 9.476, 21.677], [3.706, 9.523, 15.648], [5.643, 0.614, 19.225], [9.503, 5.976, 21.482], [6.26, 7.805, 17.135], [9.454, 0.729, 23.439], [10.75, 5.976, 23.067], [10.752, 9.475, 23.068], [8.088, 0.726, 21.964], [1.526, 4.195, 18.336], [2.932, 6.113, 17.932], [4.53, 2.33, 19.282], [3.366, 9.775, 17.756], [9.503, 9.475, 21.482], [4.205, 7.729, 23.443], [7.026, 0.673, 17.341], [9.873, 7.866, 17.631], [4.204, 4.233, 23.444], [2.838, 4.23, 21.968], [4.412, 5.91, 19.314], [8.26, 4.249, 19.888], [1.395, 4.227, 23.49], [4.204, 0.73, 23.442], [9.454, 4.228, 23.44], [1.726, 5.978, 21.679], [5.372, 2.116, 17.181], [9.504, 2.477, 21.481], [6.647, 7.726, 23.488], [7.456, 9.294, 18.042], [6.976, 2.476, 21.679], [3.076, 0.709, 19.873], [5.502, 9.476, 23.069], [9.178, 9.458, 19.154], [8.458, 7.674, 19.878], [6.646, 0.726, 23.49], [9.983, 9.086, 14.868], [1.725, 2.477, 21.68], [1.725, 9.478, 21.679], [8.089, 4.226, 21.964], [8.4, 0.722, 19.846], [2.838, 0.728, 21.968], [9.252, 5.896, 19.242], [1.947, 8.207, 16.37], [8.088, 7.727, 21.964], [4.452, 9.505, 19.457], [2.994, 7.834, 19.827], [9.483, 0.467, 17.593], [4.253, 9.478, 21.484], [5.502, 5.976, 23.068], [6.974, 5.976, 21.677], [4.254, 5.979, 21.484], [7.844, 2.502, 17.751], [5.411, 5.938, 17.448], [1.396, 7.727, 23.492], [7.746, 7.805, 15.644], [2.99, 4.275, 19.83], [9.229, 2.537, 19.193], [5.465, 4.102, 19.144], [2.272, 6.167, 14.626], [1.396, 0.726, 23.492], [10.024, 4.216, 18.156], [6.646, 4.225, 23.49], [4.722, 4.17, 15.614], [0.785, 9.525, 19.04], [0.948, 7.732, 14.663], [2.376, 2.839, 14.377], [6.495, 4.081, 17.119], [10.069, 0.402, 15.637], [3.694, 2.163, 12.797], [1.732, 0.66, 18.295], [5.773, 9.73, 16.258], [10.118, 6.359, 15.491], [4.019, 0.892, 14.926], [1.49, 0.635, 16.319], [7.945, 0.584, 15.476], [9.526, 3.69, 13.857], [2.974, 2.382, 17.921], [4.566, 7.629, 15.907], [7.089, 9.524, 14.283], [1.095, 4.475, 13.842], [0.73, 2.242, 19.012], [0.74, 6.128, 19.113], [5.454, 7.806, 19.079], [2.602, 8.838, 13.928], [3.504, 2.53, 15.964], [0.413, 7.026, 12.857]]}, "notes_on_the_results": {"known_limit": "Where our DFT code holds a lanthanide's 4f shell in the core, it uses pslibrary's PAW files with an added f projector. That projector was set by agreement with VASP, so a repeat in VASP isn't wholly independent. "}, "run_times": ["melt and quench of 2 cells with the learned potential PET-MAD, 64 runs (166 atoms): 2,540 to 7,335 s each on 4 vCPUs (AMD EPYC, Intel Xeon).", "r²SCAN relaxation in our DFT code, 127 runs (166 atoms): 110 to 2,167 s each on 16 vCPUs (AMD EPYC, Intel Xeon).", "HSE06 single point in our DFT code, 3 runs (166 atoms): 571 to 743 s each on 16 vCPUs (AMD EPYC)."]}